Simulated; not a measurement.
{"material": "amorphous As₁₁Te₅₉Se₃₀", "nominal_atomic_percent": {"As": 11.0, "Se": 30.0, "Te": 59.0}, "how_its_cells_were_made": "A learned potential (a NEP) cooled 6 melts of about 100 atoms (starting temperature 1200 K) at 0.7 K/ps, under 0.3 GPa, and another, PET-MAD, annealed them. VASP, in r²SCAN+rVV10 without spin, then relaxed each glass's atoms and volume at 0 K. The melts were cooled under a load, which was chosen to bring six trial glasses near their measured densities. So fast a quench leaves more disorder than a real glass has, and the composition may really crystallise or unmix.", "cell": "Number 6 of 6. One cell's values scatter about the glass's.", "atoms_in_the_cell": {"As": 12, "Se": 31, "Te": 61}, "structure": {"method": "A learned potential's quench, last relaxed in r²SCAN+rVV10 by our DFT code.", "cubic_cell_side_angstrom": 15.336, "positions_angstrom": {"As": [[14.5, 6.13, 13.3], [8.26, 0.87, 10.15], [12.48, 12.6, 7.03], [13.41, 6.04, 8.92], [11.23, 1.72, 5.72], [12.72, 7.63, 12.27], [5.0, 9.37, 11.49], [1.13, 13.65, 12.87], [8.35, 6.81, 9.01], [1.71, 13.15, 8.72], [1.66, 8.06, 11.39], [2.68, 0.33, 5.91]], "Se": [[0.48, 12.68, 6.68], [8.83, 1.62, 14.87], [0.58, 8.64, 4.69], [10.79, 10.04, 3.81], [14.6, 4.15, 0.75], [9.01, 9.08, 9.08], [0.43, 14.87, 5.74], [7.88, 3.74, 7.46], [12.11, 6.73, 6.97], [15.26, 11.72, 13.71], [11.66, 6.21, 10.63], [6.15, 7.26, 8.05], [5.91, 15.29, 4.76], [12.9, 13.21, 3.9], [11.21, 1.11, 2.09], [10.13, 12.7, 6.54], [3.98, 7.19, 11.48], [3.91, 9.2, 14.66], [2.07, 10.43, 11.3], [10.92, 7.07, 13.79], [12.88, 3.7, 8.73], [12.89, 14.89, 7.89], [7.7, 6.48, 11.34], [0.15, 5.41, 11.21], [10.57, 13.24, 10.53], [10.79, 0.59, 7.78], [3.58, 14.18, 7.59], [0.87, 15.24, 9.51], [3.55, 1.99, 9.54], [0.75, 7.95, 13.64], [3.75, 14.67, 3.98]], "Te": [[8.71, 3.46, 9.89], [7.02, 12.82, 4.1], [13.55, 6.89, 3.68], [7.87, 4.78, 1.98], [13.74, 12.78, 0.16], [6.91, 13.2, 8.05], [9.56, 9.52, 6.31], [1.37, 14.82, 15.22], [3.99, 11.34, 5.43], [5.03, 3.17, 4.61], [12.17, 14.39, 13.78], [12.9, 9.21, 6.95], [6.17, 0.8, 11.74], [6.14, 12.11, 12.91], [5.6, 7.68, 0.73], [13.05, 1.57, 14.77], [7.42, 13.91, 1.48], [1.58, 3.09, 0.13], [4.42, 4.05, 8.26], [14.18, 10.85, 4.17], [11.86, 11.36, 9.34], [11.66, 4.88, 3.07], [9.91, 4.07, 5.85], [9.45, 12.29, 0.62], [14.5, 14.72, 11.42], [0.06, 2.84, 11.38], [9.71, 6.98, 2.94], [12.22, 3.11, 12.7], [4.68, 2.32, 15.07], [11.43, 8.8, 0.27], [4.1, 14.97, 14.71], [14.94, 10.77, 10.47], [7.12, 0.69, 7.79], [3.4, 9.85, 7.64], [8.13, 12.4, 10.34], [8.38, 7.04, 5.44], [9.38, 3.45, 13.29], [9.61, 0.46, 4.09], [6.01, 9.72, 8.86], [7.44, 8.83, 12.38], [13.61, 0.73, 2.93], [7.55, 5.8, 14.84], [2.33, 5.85, 2.96], [10.35, 12.59, 3.88], [4.67, 9.54, 3.38], [2.35, 5.82, 8.42], [4.5, 11.57, 15.11], [7.78, 9.92, 0.54], [1.67, 8.94, 2.42], [0.17, 9.45, 7.99], [6.12, 2.27, 2.13], [0.59, 5.29, 6.36], [3.03, 5.46, 0.33], [0.75, 11.68, 2.29], [4.76, 5.9, 4.28], [2.76, 2.6, 11.9], [14.43, 3.36, 3.21], [7.73, 14.82, 13.59], [13.93, 8.03, 1.15], [7.54, 9.98, 3.31], [14.73, 2.94, 7.04]]}}, "density": {"method": "The volume that VASP's r²SCAN+rVV10 gave after the learned potential's quench.", "known_error": "It was about 4% under the measured density in 32 chalcogenide glasses and films.", "g_per_cm3": 5.12}, "thermal_conductivity": {"method": "Calculated by the harmonic theory of Allen and Feldman, in r²SCAN+rVV10 without spin, by our plane-wave PAW DFT code. That relaxed the cell's atoms again at its volume, to 0.003 eV/Å, and found its force constants by perturbation theory, at 300 eV and Γ. They were interpolated to 4×4×4 wavevectors. The long-ranged forces of the Born charges are left out in this cell, and the levels there are smeared by 0.05 eV. A mode's diffusivity sums its couplings to the others by the heat flux, and we gave that sum's delta function a Gaussian's standard deviation of 0.27 meV, which is four spacings of the lower half of the modes. The modes have Bose–Einstein statistics, and the structure is frozen at every temperature. Anharmonicity, the long free paths of sound waves, any electrons' heat and a film's interfaces are left out.", "known_error": "It usually reads low, and it failed its check on changes. For about 35 chalcogenide glasses and films at room temperature, it gave a median of about 0.75 of the measured value, and 0.6 to 1.15 for eight in ten. Most bulk selenides read about 0.7, as did Ge₂Sb₂Te₅, the best-measured film, while one laboratory's films and two Te-rich glasses mostly read high. It followed the changes among bulk Ge–Ga–Se glasses, but among like tellurides it did worse than assuming none. Other temperatures are unchecked, and many such glasses soften or crystallise below 600 K.", "cautions": ["Some of these results are doubtful; see the notes after them."], "at_300_k_w_per_m_k": 0.123, "along_x_y_and_z_at_300_k_w_per_m_k": [0.123, 0.132, 0.115], "by_temperature_w_per_m_k": {"100 K": 0.117, "150 K": 0.121, "200 K": 0.122, "250 K": 0.123, "300 K": 0.123, "400 K": 0.124, "500 K": 0.124, "600 K": 0.124}, "notes_on_the_results": {"cautions": ["In this cell, some interpolated modes away from Γ are imaginary, and are left out.", "Its response to a field was very uneven, or off by over 10% by the program's estimate, so it was run again without the field."]}}, "run_times": ["r²SCAN+rVV10 relaxation, perturbation theory with a field and Allen–Feldman sums in our DFT code (104 atoms): 3,210 s on 16 vCPUs (AMD EPYC).", "r²SCAN+rVV10 relaxation, perturbation theory and Allen–Feldman sums in our DFT code (104 atoms): 3,731 s on 16 vCPUs (AMD EPYC)."]}